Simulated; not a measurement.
{"formula": "Sr2AuAl4Si3", "space_group": "P-4m2", "property": "relaxed structure and formation energy", "method": {"name": "r²SCAN", "program": "dft", "known_error": "On alloys and other crystals with few anions or none in our tests, it missed measured formation enthalpies by 0.05 eV per atom and volumes by 1.5% on average. Its competing phases and elements may have used any of our builds. Put on one zero, their energies agreed within 0.13 meV per atom in nine of ten, but about one magnetic run in fifty ended in another state."}, "notes": ["A learned potential took the relaxation's first steps, and DFT finished it. No distortion of lower symmetry was looked for, except any that an order of spins or orbitals brings, so the crystal may be unstable against one.", "The values with spin–orbit coupling rest on a further run, with no atom moved. All the others leave it out.", "The hull is built from a list of measured and predicted phases of these elements, in the same method. Most of those were relaxed by a learned potential and then loosely by DFT, which in a few left the potential's cell as it was.", "In our tests the cohesive energies of 22 transition metals missed by 0.4 eV per atom on average, and a compound carries its elements' errors in proportion.", "The states at the Fermi level are averaged over about 0.1 eV.", "A label such as Al1 counts that element's sites, in the structure's order.", "The formation energy is relative to fcc Sr (ferromagnetic in r²SCAN, unlike the real metal; the moments lower that metal by about 8 meV per Sr atom), fcc Au, fcc Al and diamond Si.", "Our list of phases has no other structure of this formula, so none was compared."], "values": {"formation_energy_eV_per_atom": -0.367, "energy_above_hull_meV_per_atom": 111, "cohesive_energy_eV_per_atom": 3.91, "band_gap_eV": 0.0, "states_at_fermi_level_per_eV_per_atom": 0.26, "unenhanced_sommerfeld_coefficient_mJ_per_K2_per_mol_of_atoms": 0.62, "density_g_per_cm3": 4.53, "volume_Å3_per_atom": 20.71, "magnetic_order": "none", "formation_energy_with_spin_orbit_eV_per_atom": -0.375, "band_gap_with_spin_orbit_eV": 0.0, "states_at_fermi_level_with_spin_orbit_per_eV_per_atom": 0.25, "dimensions_of_bonding": 3, "is_polar": false, "nearest_neighbours_Å": {"Al–Si": 2.57, "Au–Al": 2.58, "Sr–Au": 3.35}, "neighbours": {"Sr": "2 Au at 3.35 Å, 6 Si (2 at 3.35 and 4 at 3.45 Å) and 8 Al (4 at 3.41 and 4 at 3.46 Å) [1 more Si at 3.92 Å]", "Au": "4 Al at 2.58 Å, 4 Si at 3.18 Å and 4 Sr at 3.35 Å", "Al1 and Al2": "4 Si at 2.59 Å, 4 Al at 3.18 Å and 4 Sr at 3.46 Å", "Al3": "3 Si (1 at 2.57 and 2 at 2.58 Å), 2 Au at 2.58 Å and 4 Sr at 3.41 Å", "Si1": "4 Al at 2.58 Å, 4 Au at 3.18 Å and 4 Sr at 3.35 Å [distorted cuboctahedron]", "Si2": "5 Al (1 at 2.57 and 4 at 2.59 Å) and 4 Sr at 3.45 Å [1 more Sr at 3.92 Å]"}, "lowest_mixture_of_other_formulas": [{"formula": "SrAl2Si2", "space_group": "P-3m1", "share_of_atoms": 0.5, "formation_energy_eV_per_atom": -0.357, "structure_is_from": "the Materials Project"}, {"formula": "SrAuAl2Si", "space_group": "I4mm", "share_of_atoms": 0.5, "formation_energy_eV_per_atom": -0.598, "structure_is_from": "our own calculations"}], "energy_above_that_mixture_meV_per_atom": 111}, "structure": {"cell": {"a": 4.496, "c": 10.246}, "sites": [["Sr", "2g", 0, 0.5, 0.2428], ["Au", "1a", 0, 0, 0], ["Al", "1c", 0.5, 0.5, 0.5], ["Al", "1d", 0, 0, 0.5], ["Al", "2g", 0, 0.5, 0.8767], ["Si", "1b", 0.5, 0.5, 0], ["Si", "2g", 0, 0.5, 0.6256]], "relaxed_in": "r²SCAN", "before_relaxation": {"source": "a calculated one from the Alexandria database", "space_group": "P-4m2", "cell": {"a": 4.532, "c": 10.231}, "sites": [["Sr", "2g", 0, 0.5, 0.2434], ["Au", "1a", 0, 0, 0], ["Al", "1c", 0.5, 0.5, 0.5], ["Al", "1d", 0, 0, 0.5], ["Al", "2g", 0, 0.5, 0.8776], ["Si", "1b", 0.5, 0.5, 0], ["Si", "2g", 0, 0.5, 0.6261]]}}, "notes_on_the_results": {"notes": ["No moments survive from a start with parallel spins."]}, "run_times": {"relaxation_and_ground_state": ["The learned potential PET-MAD, first guess at the structure, which DFT may not use (10 atoms): 18 s on 4 vCPUs (AMD EPYC).", "r²SCAN single point, 4 runs (10 atoms): from 13 s (192 k-points, light settings) to 27 s (432 k-points) on 4 vCPUs (Intel Xeon), summing to 88 s.", "r²SCAN relaxation (10 atoms, 196 k-points, 4 steps): 8 s on 16 vCPUs (AMD EPYC).", "r²SCAN single point with band energies (10 atoms, 216 k-points, bands at 121 k-points): 6 s on 16 vCPUs (AMD EPYC).", "r²SCAN single point with density of states (10 atoms, 147 k-points, 1,176-point k-mesh for the density of states): 7 s on 16 vCPUs (AMD EPYC).", "r²SCAN+SOC single point with density of states (10 atoms, 147 k-points, 1,176-point k-mesh for the density of states): 43 s on 16 vCPUs (Intel Xeon).", "Together these used 24 vCPU-minutes."]}}